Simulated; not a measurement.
{"formula": "AlV4S8", "space_group": "F-43m", "property": "each d shell's own U and V, and the gap and moments with them", "method": {"name": "linear response for U and V in r²SCAN, starting from the crystal as relaxed in r²SCAN", "program": "dft", "settings": {"element": "V"}, "run_in": "r²SCAN+U+V", "in_general": "U, the repulsion within a d shell, and V, that with the ligands' p shells, come from their occupations' response to shifted levels, self-consistently in r²SCAN, on the ground state's structure and magnetic order. A U belongs to its functional and orbitals, here the 2+ ions'. Gaps missed measured ones by 0.4 eV on average in chlorides, bromides and chalcogenides, and 1 in oxides. MnF₂'s is over 3 eV too narrow. The DFT code calculates the states, their responses and each U and V. Our own scripts take means, gaps and orbitals' shares from its outputs, and the middle of any V that it gives only as a range.", "caveats": ["The ground state's runs didn't search the filling of the open d or f shell, so a state of lower energy, perhaps with a gap, may have been missed."]}, "caution": "Some of these results are doubtful; see the notes after them.", "structure": {"cell": {"a": 9.701}, "sites": [["Al", "4a", 0, 0, 0], ["V", "16e", 0.3939, 0.3939, 0.3939], ["S", "16e", 0.1346, 0.1346, 0.1346], ["S", "16e", 0.6284, 0.6284, 0.6284]], "relaxed_in": "r²SCAN", "starting_structure": "a calculated one from the Materials Project"}, "values": {"mean_U_by_linear_response_in_r²SCAN_in_eV": null, "mean_V_to_the_ligands_by_linear_response_in_r²SCAN_in_eV": null, "band_gap_by_r²SCAN+U+V_in_eV": null, "band_gap_by_r²SCAN+U_with_its_own_U_and_no_V_in_eV": null, "largest_moment_of_an_atom_by_r²SCAN+U+V_in_μB": null}, "notes_on_the_results": {"notes": ["Linear response in the DFT code, in r²SCAN, gives this crystal no U. With a first guess of U, 6 eV on V, the lowest state that was found in this cell has moments, and a gap of under 0.3 eV or none. In our tests the response of a magnetic metal seldom gave a sound U."], "on_the_method": {"caveats": ["In our tests the response of a magnetic metal seldom gave a sound U."]}}, "run_times": {"this_calculation": ["r²SCAN+U+V ground-state search (13 atoms, 32 k-points, spin-polarised): 5.0 min on 60 vCPUs (Intel Xeon)."]}}